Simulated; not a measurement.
{"formula": "Y4Bi2SbSe", "space_group": "P2/m", "property": "plasma frequency and Fermi velocity", "method": {"name": "r²SCAN+rVV10", "program": "The DFT code and BoltzTraP2 26.3.1", "known_error": "In our tests on 28 metals, its plasma frequencies missed the measured ones by 13% in the median and were mostly too high, most of all in the magnets Fe and FeSn, at 1.7 and 2.6 times the measured."}, "notes": ["BoltzTraP2 interpolated the bands from 666 irreducible k-points. The sums over the Fermi surface are at 300 K, without spin–orbit coupling. The plasma frequency is Drude's, unscreened. All electrons are taken to have one mean free path λ, which isn't calculated. Correlations that make electrons heavier are left out."], "structure": {"cell": {"a": 7.51, "b": 4.34, "c": 7.521, "beta": 109.52}, "sites": [["Y", "2m", 0.2507, 0, 0.7417], ["Y", "2n", 0.2556, 0.5, 0.2596], ["Bi", "1a", 0, 0, 0], ["Bi", "1e", 0.5, 0.5, 0], ["Sb", "1f", 0, 0.5, 0.5], ["Se", "1g", 0.5, 0, 0.5]], "relaxed_in": "r²SCAN+rVV10", "starting_structure": "a calculated one from the Alexandria database"}, "values": {"plasma_frequency_eV": 3.52, "rms_fermi_velocity_1e5_m_per_s": 7.36, "resistivity_times_mean_free_path_1e-16_ohm_m2": 29.4, "lowest_plasma_frequency_eV": 3.45, "highest_plasma_frequency_eV": 3.58, "resistivity_times_mean_free_path_along_best_axis_1e-16_ohm_m2": 28.5, "resistivity_times_mean_free_path_along_worst_axis_1e-16_ohm_m2": 30.1}, "ground_state": {"method": "r²SCAN+rVV10", "program": "dft", "energy_above_hull_meV_per_atom": 13, "magnetic_order": "none"}, "notes_on_the_results": {"notes": ["The plasma frequency is 3.58 eV along b, 3.52 at 13° from [10−1] and 3.45 at 12° from [101], with a root mean square of 3.52. On their own k-mesh, these sums have 0.25 states per eV and atom at the Fermi level.", "The resistivity times λ is 28.5 × 10⁻¹⁶ Ω m² along b, 29.7 normal to the bc plane and 30.1 along c, with a harmonic mean of 29.4."]}, "run_times": {"this_property": ["r²SCAN+rVV10 single point with band energies, 5 runs (8 atoms, 224 k-points): from 10 s (bands at 100 k-points) to 21 s (bands at 666 k-points) on 16 vCPUs (AMD EPYC), summing to 81 s.", "BoltzTraP2, band interpolation and Boltzmann transport, 3 runs (8 atoms, 4 bands): from 5 s (273 irreducible k-points) to 7 s (100 irreducible k-points) on 4 vCPUs (AMD EPYC), summing to 18 s.", "Together these used 23 vCPU-minutes."]}}